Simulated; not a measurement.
{"formula": "InF3", "space_group": "Cmcm", "property": "relaxed structure and formation energy", "method": {"name": "r²SCAN", "program": "dft", "known_error": "On oxides and halides in our tests, it missed measured formation enthalpies by 0.07 eV per atom and volumes by 1% on average. Its competing phases and elements may have used any of our builds. Put on one zero, their energies agreed within 0.13 meV per atom in nine of ten, but about one magnetic run in fifty ended in another state."}, "notes": ["A learned potential took the relaxation's first steps, and DFT finished it. No distortion of lower symmetry was looked for, except any that an order of spins or orbitals brings, so the crystal may be unstable against one.", "The hull is built from a list of measured and predicted phases of these elements, in the same method. Most of those were relaxed by a learned potential and then loosely by DFT, which in a few left the potential's cell as it was.", "A label such as In1 counts that element's sites, in the structure's order.", "The formation energy is relative to tetragonal In and F₂ molecules.", "The gap of a halide in r²SCAN is typically 25 to 35% too narrow, by our tests."], "values": {"formation_energy_eV_per_atom": -2.792, "energy_above_hull_meV_per_atom": 12, "cohesive_energy_eV_per_atom": 4.05, "band_gap_eV": 5.24, "gap_is_direct": true, "least_direct_gap_eV": 5.24, "density_g_per_cm3": 3.98, "volume_Å3_per_atom": 17.92, "magnetic_order": "none", "dimensions_of_bonding": 3, "is_polar": false, "nearest_neighbours_Å": {"In–F": 2.07}, "neighbours": {"In1": "6 F (4 at 2.07 and 2 at 2.08 Å) [InF₆ octahedron]", "In2": "6 F (4 at 2.07 and 2 at 2.08 Å) [InF₆ octahedron]", "F1": "2 In at 2.08 Å (147° apart)", "F2": "2 In at 2.07 Å (146° apart)", "F3": "2 In at 2.07 Å (148° apart)", "F4": "2 In at 2.07 and 2.08 Å (143° apart)"}, "shortest_distances_of_other_pairs_Å": {"In–In": 3.93}, "lowest_mixture_of_other_formulas": [{"formula": "InF2", "space_group": "C2/c", "share_of_atoms": 0.75, "formation_energy_eV_per_atom": -2.498, "structure_is_from": "Alexandria"}, {"formula": "F2", "space_group": "C2/c", "share_of_atoms": 0.25, "formation_energy_eV_per_atom": -0.048, "structure_is_from": "the Materials Project"}], "energy_above_that_mixture_meV_per_atom": -907}, "measured": ["Measured on InF3 (R-3c): band gap 8.2 eV.", "Measured on InF3 (R-3c): cohesive energy 4.31 eV per atom (heats of formation).", "Measured on InF3 (hexagonal, R-3c): density 4.39 g/cm³ (298 K).", "Measured on InF3 (R-3c): formation enthalpy -1189.9 kJ/mol (298 K).", "Measured on InF3 (R-3c): formation enthalpy -1189 kJ/mol.", "Measured on InF3 (R-3c): formation enthalpy -3.0831 eV/atom (298 K).", "Measured on InF3 (R-3c): volume 15.19 Å³/atom (diffraction)."], "structure": {"cell": {"a": 7.946, "b": 13.572, "c": 7.974}, "sites": [["In", "4a", 0, 0, 0], ["In", "8d", 0.25, 0.25, 0], ["F", "4c", 0, 0.0436, 0.25], ["F", "8f", 0, 0.2808, 0.0536], ["F", "8g", 0.208, 0.7157, 0.25], ["F", "16h", 0.1831, 0.105, 0.5492]], "relaxed_in": "r²SCAN", "before_relaxation": {"source": "a guess, made by putting other elements into another crystal's structure, and relaxing or resizing it with learned potentials", "space_group": "Cmcm", "cell": {"a": 7.875, "b": 13.577, "c": 7.979}, "sites": [["In", "4a", 0, 0, 0], ["In", "8d", 0.25, 0.25, 0], ["F", "4c", 0, 0.0445, 0.25], ["F", "8f", 0, 0.2819, 0.0583], ["F", "8g", 0.2028, 0.7152, 0.25], ["F", "16h", 0.1833, 0.1055, 0.5521]]}}, "notes_on_the_results": {"notes": ["Through its 6 F, each In shares corners with 6 In (In–F–In 143 to 148°).", "The crystal lies 12 meV per atom above another structure of this formula, a measured one (COD 1535574) in space group R-3c. That structure has a formation energy of −2.804 eV per atom and 14.6 Å³ per atom, and is listed with 8 atoms in its primitive cell. On its own mesh of k-points, that structure's gap is 5.1 eV in r²SCAN.", "The relaxed crystal is itself among the listed phases, one built by analogy with a form of AlF₃.", "No moments survive from a start with parallel spins.", "The band gap is direct, at Γ."]}, "run_times": {"relaxation_and_ground_state": ["The learned potential PET-MAD, first guess at the structure, which DFT may not use (24 atoms): 12 s on 4 vCPUs (AMD EPYC).", "r²SCAN single point (24 atoms, 3×3×3 k-mesh, spin-polarised): 30 s on 4 vCPUs (Intel Xeon).", "r²SCAN single point (24 atoms, 96 k-points): 10 s on 16 vCPUs (Intel Xeon).", "r²SCAN relaxation (24 atoms, 3×3×3 k-mesh, 5 steps): 8 s on 16 vCPUs (Intel Xeon).", "r²SCAN single point with band energies (24 atoms, 3×3×3 k-mesh, bands at 32 k-points): 13 s on 16 vCPUs (Intel Xeon).", "r²SCAN single point with band energies (24 atoms, 3×3×3 k-mesh, bands at 4 k-points): 19 s on 4 vCPUs (Intel Xeon).", "Together these used 12 vCPU-minutes."]}}